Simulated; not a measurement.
{"formula": "SrCa2Ga6", "space_group": "P6/mmm", "property": "optical response and colour of a metal", "method": {"name": "r²SCAN", "program": "dft", "known_error": "In our tests on 21 metals, its reflectance near 633 nm missed the measured one by 4 percentage points in the median, but by 19 to 28 in copper, TiN and AuAl₂, and in an earlier test by 38 in VN."}, "notes": ["The spectrum is that of independent particles, without local fields or spin–orbit coupling. The free electrons' damping isn't calculated, but taken as 0.1 eV. The transitions between bands are smeared by 0.1 eV, and their lifetimes, which would smooth peaks and dips, are left out.", "A reflectance is a flat surface's at normal incidence, and the colour is that of its mirror reflection in daylight. They and ε are means over polarisations. The film is free-standing and has that mean ε, and the sunlight is AM1.5G. The sphere is far smaller than the wavelength, and a value for a range is a mean over photon energy. The dip is the lowest clear local minimum from 390 to 750 nm, and its place is only rough.", "The lowest plasmon is taken as the first energy at which ε₁ rises through zero with an ε₂ under 2, or under 5 if that zero is sharp. The strongest peak of energy loss can lie far higher. Over 8 eV ε₁ often grazes zero, so the plasmon can be many eV wide, and another zero could have counted. Its energy hasn't been tested against measurement."], "values": {"unscreened_plasma_energy_of_free_electrons_eV": 3.91, "least_unscreened_plasma_energy_over_polarisations_eV": 3.29, "polarisation_of_plasmon_and_onset": "across c", "lowest_plasmon_eV": 12.29, "interband_onset_eV": null, "reflectance_percent": {"450 nm": 32, "550 nm": 51, "633 nm": 54, "650 nm": 53}, "permittivity_at_633_nm": {"ε1": 0.48, "ε2": 22}, "dip_in_reflectance": {"wavelength_nm": 470, "reflectance_percent": 31}, "interband_ε2": {"0.5 eV": 16, "0.75 eV": 17, "1 eV": 17, "1.25 eV": 11, "1.5 eV": 6.4, "2 eV": 21, "3 eV": 14, "5 eV": 6.6}, "colour_CIELAB": {"L*": 75, "a*": 3, "b*": 18, "C*": 18}, "sunlight_absorbed_by_an_opaque_piece_percent": 52, "daylight_through_a_10_nm_film_percent": 35, "width_of_hyperbolic_range_eV": 0.0, "absorption_of_a_small_sphere_in_water_um2_per_um3": {"400 to 700 nm": 15, "700 to 1350 nm": 6.7}, "mean_interband_ε2_from_800_to_2500_nm": 14}, "structure": {"cell": {"a": 7.382, "c": 4.554}, "sites": [["Sr", "1a", 0, 0, 0], ["Ca", "2c", "1/3", "2/3", 0], ["Ga", "6k", 0.3355, 0, 0.5]], "relaxed_in": "r²SCAN", "starting_structure": "a calculated one from the Alexandria database"}, "ground_state": {"method": "r²SCAN", "program": "dft", "energy_above_hull_meV_per_atom": 20, "magnetic_order": "none"}, "notes_on_the_results": {"notes": ["The free electrons' plasma energy is 3.91 eV (4.2 across c and 3.3 along c). The plasmon is given for light polarised across c, where the crystal conducts best. That polarisation's ε₁ first rises through zero at 1.41 eV, but with an ε₂ of 9.7 that is too damped to count as a plasmon. The lowest zero that is sharp, or has little loss, is the plasmon at 12.29 eV. By axis, the lowest plasmons are: none under 8 eV (a zero at 1.41 eV is too damped) across c and 1.02 eV along c.", "Up to 8 eV, the mean ε₂ of the transitions between bands has local peaks of 22 at 1.9 eV and 15 at 3.2 eV. For light polarised across c, the ε₂ of the transitions between bands is already over 1 at 0.3 eV, the lowest energy that is looked at, so no onset is given. A clear window, in which it stays under 1 just above the plasmon, is looked for only where the plasmon lies under 5 eV.", "At 633 nm, by axis, ε is −2.8 + 25i across c and 7.0 + 14i along c. Depending on the polarisation, it reflects 59% across c and 43% along c, a contrast of 17 points by the unrounded values.", "Between 0.5 and 5 eV, a small sphere of it in water absorbs with its most prominent peak at 0.91 eV, where its cross-section for each volume is 18 μm² per μm³ and ε is −3.2 + 2.0i for the polarisation that absorbs most. By 5 eV that cross-section has risen further, to 84. The sphere's plasmon needs ε₁ near −3.5 and a small ε₂.", "From 3.13 eV to 4.88 eV, ε₁ is negative for one polarisation and positive for another, and that is the widest of several such stretches. But to count as hyperbolic it has to be larger in size than ε₂ in both, and no such range is 0.05 eV wide. Within that stretch it comes nearest at 3.80 eV, where ε is −7.0 + 11i across c and 5.6 + 9.0i along c."]}, "run_times": {"this_property": ["r²SCAN single point with independent-particle optics (9 atoms, 360 k-points, 132 bands, k·p interpolation between the k-points): 89 s on 4 vCPUs (AMD EPYC)."]}}